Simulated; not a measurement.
{"formula": "CsRb3K2I6", "space_group": "C2/m", "property": "orbital make-up of the electronic states", "method": {"name": "r²SCAN+rVV10, with Löwdin's projections of the states", "program": "our DFT code", "known_error": "In our tests on 61 crystals, our DFT code and VASP agreed within 0.05 eV on a centre and 1 point on a share nine times in ten, but another choice of orbitals often changes a share by 10 to 60% of itself, and typically moves a centre by 0.1 eV, or by 0.3 for an early metal's d and 0.7 for a metal's p."}, "notes": ["Our DFT code projects the states on free atoms' orbitals, made orthogonal by Löwdin's method, and our own script averages over energy, so counts and shares are approximate.", "A shell's centre is the mean energy of the middle 80% of its filled states, over all its element's atoms, and its marks are the means around their 10% and 90% points. Its count includes its share of the bonds, so a formally empty shell has one too.", "Energies are from the valence-band top, and states are counted down to −17 eV. A shell may have gaps between its marks, so its centre is a mean and needn't be a level. Weight in a distant band can pull a mark far out, and the centre too.", "The shares of the highest filled and the lowest empty state are means over any states that are degenerate with them. Those within 0.3 eV can differ, since a flatter band nearby can outweigh that state.", "The empty d shell of Cs isn't projected on, so the other atoms' shares take in part of that weight.", "These states are calculated without spin–orbit coupling, which would split Cs 5p, I 5p and Rb 4p.", "The remaining notes are on the crystal's structure and ground state.", "The gap of a halide in r²SCAN+rVV10 is typically 25 to 35% too narrow, by our tests.", "With spin–orbit coupling a gap in r²SCAN+rVV10 is usually too narrow, so it needn't be nearer the real one than the gap without."], "caution": "Some of these results are doubtful; see the notes after them.", "structure": {"cell": {"a": 22.394, "b": 5.139, "c": 10.314, "beta": 103.13}, "sites": [["Cs", "2a", 0, 0, 0], ["Rb", "2c", 0, 0, 0.5], ["Rb", "4i", 0.3362, 0, 0.1686], ["K", "4i", 0.3307, 0, 0.6627], ["I", "4i", 0.1686, 0, 0.5773], ["I", "4i", 0.1715, 0, 0.0949], ["I", "4i", 0.4947, 0, 0.7364]], "relaxed_in": "r²SCAN+rVV10", "starting_structure": "a calculated one from the Alexandria database"}, "values": {"filled_shells": {"Cs 5p": {"electrons_per_atom": 6.0, "centre_eV": -6.78, "lower_mark_eV": -6.8, "upper_mark_eV": -6.7}, "Rb 4p": {"electrons_per_atom": 6.0, "centre_eV": -9.41, "lower_mark_eV": -9.6, "upper_mark_eV": -9.3}, "K 3p": {"electrons_per_atom": 6.0, "centre_eV": -12.3, "lower_mark_eV": -12.3, "upper_mark_eV": -12.3}, "I 5p": {"electrons_per_atom": 5.7, "centre_eV": -0.47, "lower_mark_eV": -0.9, "upper_mark_eV": -0.2}}, "shares_within_0.3_eV_of_the_valence_band_top_percent": {"I 5p": 98, "the rest": 2}, "shares_within_0.3_eV_of_the_conduction_band_bottom_percent": {"I 5p": 2, "the rest": 98}, "shares_of_the_highest_filled_state_percent": {"I 5p": 99, "the rest": 1}, "shares_of_the_lowest_empty_state_percent": {"the rest": 100}}, "ground_state": {"method": "r²SCAN+rVV10", "program": "our DFT code", "energy_above_hull_meV_per_atom": 15, "magnetic_order": "none"}, "notes_on_the_results": {"notes": ["The highest energy at which Cs 5p holds most of the states is −6.71 eV, and the next band begins 5.50 eV above that. The highest energy at which Rb 4p holds most of the states is −9.16 eV, and the next band begins 2.30 eV above that. The highest energy at which K 3p holds most of the states is −12.26 eV, and the next band begins 1.40 eV above that.", "The rest of the states lies in shells that aren't named, such as most elements' outer s, or in no orbital, as between the atoms. At the conduction-band bottom it is so large that the named shells are a poor description. Most metals' empty p shells aren't projected on, so their neighbours' counts and shares take in part of that weight."]}, "run_times": {"this_property": ["Our DFT code, r²SCAN+rVV10 single point with density of states (12 atoms, 75 k-points, 726-point k-mesh for the density of states): 2.1 min on 16 vCPUs (Intel Xeon)."]}}